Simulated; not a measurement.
{"formula": "FeBAs2O6", "space_group": "C2/c", "property": "magnetic ordering temperature, exchange couplings and magnons", "method": {"name": "r²SCAN+U+rVV10 (U = 2.5 eV on Fe) fit to collinear orders' energies, with a classical Monte Carlo", "program": "The DFT code and UppASD 6.0.2", "known_error": "On oxides and fluorides with a U it was mostly too low, and came within a quarter of the measured ordering temperature for 7 of 9 in our first test but only 1 of 11 in a second, where it gave 0.1 to 2 times the measured one, and it was far too high for a ferromagnetic iodide."}, "notes": ["These values belong to the calculated collinear order, which may well not be the real one, and another order would have others.", "The couplings are from the energies of collinear orders, with the relaxed crystal held. 11 runs were made, in cells of up to 40 atoms. The k-meshes have 24 to 45 points.", "The Curie–Weiss temperature is much rougher than an ordering temperature, and can have the wrong sign where couplings compete.", "A coupling's neighbours are the number of such pairs that an atom of its first site has, on average.", "With the same couplings, quantum spins S would have mean-field and Curie–Weiss temperatures (S + 1)/S times as large as these classical ones.", "With a U the couplings and magnons may still be too strong. Classical spins order too low, which can hide that in the temperature.", "The remaining notes are on the crystal's structure and ground state.", "In our tests on oxides, the gap in r²SCAN with a U missed measured ones by 0.5 eV on average, and was about as often too wide as too narrow.", "r²SCAN+U+rVV10 can choose the wrong magnetic order, or give one to a crystal that really has none."], "caution": "Some of these results are doubtful; see the notes after them.", "structure": {"cell": {"a": 13.879, "b": 7.992, "c": 4.903, "beta": 110.89}, "sites": [["Fe", "4e", 0, 0.1146, 0.25], ["B", "4e", 0, 0.8013, 0.25], ["As", "8f", 0.1827, 0.3653, 0.1566], ["O", "8f", 0.0488, 0.2973, 0.0214], ["O", "8f", 0.0742, 0.0918, 0.6798], ["O", "8f", 0.1707, 0.4325, 0.492]], "relaxed_in": "r²SCAN+U+rVV10 (U = 2.5 eV on Fe)", "starting_structure": "a calculated one from the Alexandria database"}, "values": {"neel_temperature_K": 4.7, "mean_field_temperature_K": 39, "curie_weiss_temperature_K": -42, "model_keeps_the_order": true, "magnon_bandwidth_meV": 3.8, "fastest_magnon_speed_km_per_s": 1.4, "mean_spins_with_what_they_induce_μB": {"Fe": 5.0}, "chief_couplings": [{"pair": "Fe–Fe", "distance_Å": 3.06, "neighbours": 2, "spins": "opposed", "J_meV": -5.1}, {"pair": "Fe–Fe", "distance_Å": 4.9, "neighbours": 2, "spins": "parallel", "J_meV": -0.2}, {"pair": "Fe–Fe", "distance_Å": 6.63, "neighbours": 2, "spins": "opposed", "J_meV": -0.1}]}, "ground_state": {"method": "r²SCAN+U+rVV10", "program": "dft", "energy_above_hull_meV_per_atom": 139, "magnetic_order": "antiferromagnetic"}, "notes_on_the_results": {"notes": ["They are fitted to E = −Σ J e·e over pairs of unit vectors, so a positive J favours parallel spins. There are 4 couplings, out to 6.8 Å, which take in those of longer bonds. Of the couplings, 1 is too small to tell from none, and taken as none. The fit misses the energies by 0.09 meV per spin, where those energies span 10 meV per spin.", "All of one atom's couplings add up to: Fe +9.99 meV. In such a sum each counts as positive where it favours this order. In the model, parallel spins lie 10 meV per spin above this order, with the structure held.", "In the model this order is stable against every small turn, so no spiral, canting or other order lies lower.", "In one direction its order has next to no stiffness, since its layers or chains are hardly coupled or since couplings cancel, and a lone layer or chain of such spins never quite orders. So the Monte Carlo's figure is only an estimate: the temperature at which the order spreads across the finite sample that was simulated, or across one of its layers. Whether and where the real crystal orders would depend on its anisotropy and on quantum fluctuations, which are left out.", "The magnons are from linear spin-wave theory without anisotropy. The long waves' speed in the slowest direction couldn't be settled."]}, "run_times": {"this_property": ["r²SCAN+U+rVV10 single point, 11 runs (spin-polarised): from 9 s (20 atoms, 45 k-points) to 19 s (40 atoms, 24 k-points) on 16 vCPUs (AMD EPYC), summing to 2.7 min.", "UppASD, classical Heisenberg Monte Carlo temperature scan with the model's ground state and spin waves (2 spins and 6 couplings per cell, supercells of some thousands of spins): 26 s on 16 vCPUs (AMD EPYC).", "Together these used 50 vCPU-minutes."]}}